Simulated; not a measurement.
{"formula": "Fe2HfSi", "space_group": "Fm-3m", "property": "Bader charges", "method": {"name": "r²SCAN, with Bader's analysis of the density", "program": "our DFT code", "known_error": "In our tests on over 100 crystals, our DFT code's and VASP's mean charges of an element differed by 0.01 e in the median, and by about 0.3 e at most, in perchlorates, where our DFT code's match a calculation with all the electrons."}, "notes": ["A Bader charge is not an oxidation state: in a salt it's usually smaller, and in an alloy it also counts how the atoms share the space.", "Our own script averages the atoms' charges, and gives any maximum of the density on a bond between two like atoms of a non-metal or metalloid to those atoms.", "The values leave out spin–orbit coupling.", "The remaining notes are on the crystal's structure and ground state.", "r²SCAN puts the magnetic metals Cr, Fe and Co too low in energy beside many of their compounds, so one that has been made can seem unstable, most of all where that element is among its competing phases.", "In an intermetallic compound, boride, carbide or silicide of a transition metal, the gap in r²SCAN can be too wide as well as too narrow."], "values": {"mean_charges_e": {"Fe": -0.55, "Hf": 1.42, "Si": -0.32}, "mean_basin_volumes_Å3": {"Fe": 12.4, "Hf": 11.6, "Si": 13.7}}, "structure": {"cell": {"a": 5.854}, "sites": [["Fe", "8c", 0.25, 0.25, 0.25], ["Hf", "4a", 0, 0, 0], ["Si", "4b", 0.5, 0.5, 0.5]], "relaxed_in": "r²SCAN", "starting_structure": "a calculated one from the Alexandria database"}, "ground_state": {"method": "r²SCAN", "program": "our DFT code", "energy_above_hull_meV_per_atom": 189, "magnetic_order": "none"}, "run_times": {"this_property": ["Our DFT code, r²SCAN single point with Bader charges (4 atoms, 9×9×9 k-mesh): 13 s on 4 vCPUs (Intel Xeon)."]}}